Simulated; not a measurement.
{"formula": "BaZn2(AsO4)2", "space_group": "P2_1/c", "property": "point defect", "of": {"defect": "Mo on As's site", "site": ["As", "4e", 0.4476, 0.7007, 0.067]}, "method": {"name": "HSE06 supercell at one k-point, with the atoms held where r²SCAN left them after a search in PBEsol, and corrected for its size", "program": "VASP 6.6.1, with our DFT code for the band gap and the permittivities, and pydefect 0.10.1 for the correction"}, "notes": ["Only the nearest neighbours are listed, so longer bonds may be left out.", "The remaining notes are on the crystal's structure and ground state.", "The gap in r²SCAN is typically 20 to 30% too narrow, by our tests."], "caution": "Some of these results are doubtful; see the notes after them.", "values": {"host_band_gap_eV": 5.2, "stable_charges": [1, 0], "transition_levels": [{"charges": "+1/0", "above_valence_band_eV": 4.11, "below_conduction_band_eV": 1.08}]}, "structure": {"cell": {"a": 8.831, "b": 10.027, "c": 9.405, "beta": 91.41}, "sites": [["Ba", "4e", 0.2491, 0.0855, 0.1097], ["Zn", "4e", 0.0804, 0.6857, 0.0568], ["Zn", "4e", 0.4291, 0.0758, 0.7194], ["As", "4e", 0.0598, 0.0861, 0.7431], ["As", "4e", 0.4476, 0.7007, 0.067], ["O", "4e", 0.0093, 0.0638, 0.3076], ["O", "4e", 0.06, 0.1958, 0.6081], ["O", "4e", 0.0547, 0.6308, 0.6226], ["O", "4e", 0.2364, 0.08, 0.8174], ["O", "4e", 0.282, 0.6424, 0.0018], ["O", "4e", 0.4195, 0.1942, 0.5594], ["O", "4e", 0.4383, 0.6381, 0.6206], ["O", "4e", 0.4903, 0.1032, 0.2959]], "relaxed_in": "r²SCAN", "starting_structure": "a measured one from the Crystallography Open Database"}, "ground_state": {"method": "r²SCAN", "program": "our DFT code", "energy_above_hull_meV_per_atom": 0, "magnetic_order": "none"}, "notes_on_the_results": {"notes": ["Charges from +1 to −1 were calculated, in a supercell of 104 atoms whose images lie 12.7 Å apart. There, at one mean-value k-point, away from Γ, VASP relaxed 13 defect structures with PBEsol, and then, with r²SCAN, the best at each charge that the defect held. A relaxation stops, often at its first step in the second functional, once it is predicted to gain under 4 meV more in the first or 8 meV in the second, and that gain is counted. One that runs out of steps may have up to 50 meV left. The size correction (after Kumagai and Oba) uses a static permittivity of 7.2 to 7.5 by axis. Of two sites it is on the one that is lowest at a charge of +1, by 0.24 eV in PBEsol. Its other charges were started only there, and on another site its levels may differ.", "VASP then ran HSE06 on three of the defect's structures and on the perfect cell, with the atoms held. Those are the states that were stable in r²SCAN or might become so, with any other spin that lay lowest in PBEsol but that neither of the two could hold, and the hybrid hasn't tested any other charge. The valence-band top is the perfect cell's highest level, moved by r²SCAN's step from its k-point to the true top, and the gap of 5.2 eV is HSE06's by our DFT code.", "As the Fermi level rises through the gap, the defect's charge goes from +1 to 0. (+1/0) lies 4.11 eV above the valence-band top and 1.08 eV below the conduction-band bottom. No negative state was found to be stable in the gap (though the crossing (0/−1) lies only 0.31 eV inside the conduction band).", "Counting from the valence-band top, the study from r²SCAN's energies, in the same gap, has (+1/0) at 4.27 eV.", "At a charge of +1, it has 4 O at 1.76 to 1.79 Å, where As had 4 O at 1.69 Å. At a charge of 0, with one unpaired electron and 83% of the atoms' spin on one Mo, it has 4 O at 1.80 to 1.85 Å, where As had 4 O at 1.69 Å.", "At a charge of +1, HSE06 leaves a force of 1.1 eV/Å, net of any in the perfect cell, on an atom, so that state might gain up to some tenths of an eV by relaxing.", "Where Mo has a partly filled d or f shell, its levels are less sure, since its structures and spins come from semilocal functionals, and a hybrid too can misplace such a shell. At a charge of −1 the extra electrons spread widely from each of the search's usual starting structures that settled in PBEsol, whose conduction band lies too low. So four distorted starting structures were relaxed again at a k-point where that band lies 0.45 eV higher. The lowest structure that kept those electrons localised was relaxed in r²SCAN at the usual k-point, and kept them there too.", "HSE06 often makes so wide a gap too narrow, by a few tenths of an eV or, in the widest, by over 2 eV, so levels may lie further from one edge or both than is given, and one just inside the true gap may be missed."], "on_the_method": {"known_error": "Twenty donors' levels were 0.13 eV from measured ones on average, but the eight deeper than 0.1 eV were 0.3 off and the worst 1.2."}}, "run_times": {"this_property": ["Our DFT code, r²SCAN single point (52 atoms, 16 k-points): 13 s on 16 vCPUs (AMD EPYC).", "Our DFT code, HSE06 single point (52 atoms, 8 k-points): 4.2 min on 32 vCPUs (AMD EPYC).", "Our DFT code, r²SCAN single point with band energies (52 atoms, 24 k-points, bands at 4 k-points): 19 s on 16 vCPUs (AMD EPYC).", "Our DFT code, r²SCAN DFPT Γ-point phonons, permittivity and Born charges with their ground state (52 atoms, 16 k-points, further k-points of its own for the field's response): 4.8 min on 16 vCPUs (AMD EPYC).", "pydefect, finite-size charge corrections, 16 runs: 1 to 3 s each on 4 vCPUs (AMD EPYC), summing to 37 s.", "Its runs, timed or not, include those on the perfect crystal, and the semilocal search for the defect's structures."]}}